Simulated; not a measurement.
{"formula": "Cs2SrPbF6", "space_group": "Fm-3m", "property": "electric field gradients and quadrupole couplings", "method": {"name": "r²SCAN", "program": "dft", "known_error": "In our tests on 74 crystals, 83 quadrupole couplings of various elements lay typically 10% from the measured ones, and within 25% four times in five, though small ones can be far off."}, "notes": ["The gradients are for atoms at rest. Vzz is the tensor's principal value of largest size.", "Spin–orbit coupling is left out, which can move the gradients at and beside Pb. In our tests it moved some heavy elements' by next to nothing, and Bi's in Bi₂Se₃ by over half.", "The remaining notes are on the crystal's structure and ground state.", "Without spin–orbit coupling, the gap in r²SCAN of a halide of Tl or Pb is typically about 10% too narrow.", "With spin–orbit coupling a gap in r²SCAN is usually too narrow, so it needn't be nearer the real one than the gap without."], "structure": {"cell": {"a": 9.601}, "sites": [["Cs", "8c", 0.25, 0.25, 0.25], ["Sr", "4a", 0, 0, 0], ["Pb", "4b", 0.5, 0.5, 0.5], ["F", "24e", 0.2477, 0, 0]], "relaxed_in": "r²SCAN", "starting_structure": "a calculated one from the Alexandria database"}, "values": {"sites": {"Cs": {"Vzz_1e21_V_per_m2": 0.0}, "Sr": {"Vzz_1e21_V_per_m2": 0.0}, "Pb": {"Vzz_1e21_V_per_m2": 0.0}, "F": {"Vzz_1e21_V_per_m2": 1.42, "asymmetry": 0.0, "Vzz_axis": "along ⟨100⟩ (along its bonds to Pb and Sr)"}}}, "ground_state": {"method": "r²SCAN", "program": "dft", "energy_above_hull_meV_per_atom": 18, "magnetic_order": "none"}, "notes_on_the_results": {"notes": ["Among the atoms of F, Vzz lies along 3 different directions.", "By Löwdin's projections, F's p orbital along the axis of Vzz holds 1.85 electrons, and the two across it 1.89 each on average. These counts move charge from anions to cations, so they compare only between sites with like neighbours, and to about 0.03 electron. In our tests an imbalance of under 0.2 electron followed the gradient poorly."]}, "run_times": {"this_property": ["r²SCAN single point with electric field gradients (10 atoms, 6×6×6 k-mesh): 6 s on 4 vCPUs (AMD EPYC).", "r²SCAN single point (10 atoms, 6×6×6 k-mesh): 11 s on 4 vCPUs (Intel Xeon).", "Together these used 68 vCPU-seconds."]}}